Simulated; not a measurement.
{"formula": "La4N2BrCl", "space_group": "P-6m2", "property": "optical response and colour of a metal", "method": {"name": "r²SCAN", "program": "dft", "known_error": "In our tests on 21 metals, its reflectance near 633 nm missed the measured one by 4 percentage points in the median, but by 19 to 28 in copper, TiN and AuAl₂, and in an earlier test by 38 in VN."}, "notes": ["The spectrum is that of independent particles, without local fields or spin–orbit coupling. The free electrons' damping isn't calculated, but taken as 0.1 eV. The transitions between bands are smeared by 0.1 eV, and their lifetimes, which would smooth peaks and dips, are left out.", "A reflectance is a flat surface's at normal incidence, and the colour is that of its mirror reflection in daylight. They and ε are means over polarisations. The film is free-standing and has that mean ε, and the sunlight is AM1.5G. The sphere is far smaller than the wavelength, and a value for a range is a mean over photon energy. The dip is the lowest clear local minimum from 390 to 750 nm, and its place is only rough.", "r²SCAN misplaces the f levels of La, so the transitions from or to them are unreliable.", "The lowest plasmon is taken as the first energy at which ε₁ rises through zero with an ε₂ under 2, or under 5 if that zero is sharp. The strongest peak of energy loss can lie far higher."], "structure": {"cell": {"a": 3.775, "c": 14.726}, "sites": [["La", "2g", 0, 0, 0.3481], ["La", "2h", "1/3", "2/3", 0.1632], ["N", "2i", "2/3", "1/3", 0.2571], ["Br", "1a", 0, 0, 0], ["Cl", "1d", "1/3", "2/3", 0.5]], "relaxed_in": "r²SCAN", "starting_structure": "a calculated one from the Open Quantum Materials Database"}, "values": {"unscreened_plasma_energy_of_free_electrons_eV": 2.06, "least_unscreened_plasma_energy_over_polarisations_eV": 0.7, "polarisation_of_plasmon_and_onset": "across c", "lowest_plasmon_eV": 2.51, "interband_onset_eV": null, "width_of_clear_window_above_plasmon_eV": 0.0, "reflectance_percent": {"450 nm": 8, "550 nm": 54, "633 nm": 61, "650 nm": 62}, "permittivity_at_633_nm": {"ε1": -6.6, "ε2": 7.5}, "dip_in_reflectance": {"wavelength_nm": 440, "reflectance_percent": 8}, "interband_ε2": {"0.5 eV": 40, "0.75 eV": 31, "1 eV": 27, "1.25 eV": 16, "1.5 eV": 15, "2 eV": 6.5, "3 eV": 1.7, "5 eV": 5.8}, "plasmonic_quality_−ε1/ε2_at_633_nm": 0.88, "colour_CIELAB": {"L*": 76, "a*": -1, "b*": 62, "C*": 62}, "sunlight_absorbed_by_an_opaque_piece_percent": 49, "daylight_through_a_10_nm_film_percent": 67, "width_of_hyperbolic_range_eV": 0.0, "absorption_of_a_small_sphere_in_water_um2_per_um3": {"400 to 700 nm": 33, "700 to 1350 nm": 6.9}, "mean_interband_ε2_from_800_to_2500_nm": 25}, "ground_state": {"method": "r²SCAN", "program": "dft", "energy_above_hull_meV_per_atom": 0, "magnetic_order": "none"}, "notes_on_the_results": {"notes": ["The free electrons' plasma energy is 2.06 eV (2.5 across c and 0.7 along c). The plasmon is given for light polarised across c, where the crystal conducts best. With the transitions between bands, the lowest plasmon lies at 2.51 eV, where that polarisation's ε₁ rises through zero and ε₂, with the free electrons' part, is 1.8. By axis, the lowest plasmons are: 2.51 eV across c and 2.54 eV along c.", "Up to 8 eV, the mean ε₂ of the transitions between bands has a local peak of 6.7 at 5.3 eV. For light polarised across c, the ε₂ of the transitions between bands is already over 1 at 0.3 eV, the lowest energy that is looked at, so no onset is given. It is over 1 at the plasmon, so no clear window, in which it would stay under 1, opens there.", "At 633 nm, depending on the polarisation, it reflects 60% across c and 65% along c, a contrast of 6 points by the unrounded values.", "Between 0.5 and 5 eV, a small sphere of it in water absorbs with its most prominent peak at 2.25 eV, where its cross-section for each volume is 77 μm² per μm³ and ε is −2.6 + 2.4i for the polarisation that absorbs most. The sphere's plasmon needs ε₁ near −3.5 and a small ε₂.", "From 0.3 eV, the lowest energy that is looked at, to 1.73 eV, ε₁ is negative for one polarisation and positive for another. But to count as hyperbolic it has to be larger in size than ε₂ in both, and no such range is 0.05 eV wide. Within that stretch it comes nearest at 1.42 eV, where ε is −13 + 13i across c and 19 + 19i along c."]}, "run_times": {"this_property": ["r²SCAN single point with independent-particle optics (8 atoms, 432 k-points, 135 bands, k·p interpolation between the k-points): 49 s on 4 vCPUs (AMD EPYC)."]}}